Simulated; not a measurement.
{"material": "amorphous In₅₂Sn₃₆Ge₁₂ oxide", "nominal_atomic_percent": {"Ge": 4.38, "In": 18.98, "O": 63.5, "Sn": 13.14}, "how_its_cells_were_made": "The learned potential PET-MAD-S 1.6 cooled 6 melts of about 99 atoms (starting temperature 3500 to 4100 K) at 78 to 91 K/ps, with its pressure corrected to DFT's, to 45% of their starting temperature, and then to 300 K in a few ps. VASP, in r²SCAN+rVV10 without spin, then relaxed each glass's atoms and volume at 0 K. Springs kept the hot anions from pairing. So fast a quench leaves more disorder than a real glass has, and the composition may really crystallise or unmix.", "cell": "Number 5 of 6. One cell's values scatter about the glass's.", "atoms_in_the_cell": {"Ge": 5, "In": 18, "O": 63, "Sn": 13}, "structure": {"method": "A learned potential's quench, last relaxed in r²SCAN+rVV10 by our DFT code.", "cubic_cell_side_angstrom": 10.783, "positions_angstrom": {"Ge": [[1.0, 3.55, 8.96], [1.2, 5.61, 6.51], [5.54, 3.77, 6.75], [7.34, 8.24, 7.04], [7.42, 1.37, 1.34]], "In": [[8.84, 5.25, 7.5], [6.08, 0.53, 6.74], [4.77, 7.21, 1.37], [4.95, 0.07, 1.13], [1.35, 9.22, 0.71], [9.15, 8.07, 3.29], [9.88, 5.03, 4.13], [1.74, 5.45, 1.41], [4.84, 3.88, 0.84], [3.76, 4.99, 3.96], [9.91, 2.99, 1.56], [9.92, 6.32, 10.74], [0.72, 0.35, 3.88], [6.57, 5.99, 9.72], [5.39, 8.87, 4.02], [0.29, 0.69, 9.47], [8.41, 9.11, 10.61], [1.87, 2.62, 6.04]], "O": [[8.92, 1.17, 2.34], [1.04, 8.78, 5.76], [8.87, 4.03, 5.74], [0.03, 1.67, 5.59], [2.88, 3.82, 2.01], [8.37, 2.45, 0.24], [3.41, 3.1, 4.74], [3.41, 2.69, 10.48], [3.92, 0.49, 7.32], [9.83, 9.98, 3.97], [5.94, 2.49, 5.62], [4.49, 6.5, 8.49], [10.25, 10.09, 10.76], [4.44, 10.73, 9.93], [5.91, 4.05, 9.83], [0.74, 1.98, 2.56], [6.32, 5.66, 1.13], [6.21, 8.0, 10.36], [5.25, 0.04, 4.88], [2.64, 6.27, 5.59], [1.5, 6.98, 7.92], [2.33, 0.61, 5.17], [5.15, 5.25, 5.84], [1.97, 0.33, 0.18], [7.38, 9.21, 3.54], [5.35, 6.6, 3.43], [1.08, 7.21, 0.24], [1.53, 9.4, 2.79], [1.35, 4.99, 9.94], [10.28, 3.7, 8.0], [8.89, 7.65, 1.23], [8.45, 3.94, 2.89], [3.53, 8.55, 5.01], [0.49, 2.61, 10.56], [4.17, 3.31, 7.67], [0.88, 4.48, 5.1], [3.69, 5.75, 0.3], [8.9, 1.54, 8.45], [1.92, 4.34, 7.48], [1.72, 1.97, 8.33], [6.07, 1.52, 8.57], [0.93, 9.99, 8.01], [6.02, 8.0, 5.89], [5.86, 1.99, 0.69], [2.78, 6.56, 2.84], [4.63, 9.09, 2.09], [5.41, 3.83, 3.05], [7.14, 10.53, 0.64], [6.54, 9.51, 8.02], [10.35, 6.4, 6.54], [8.2, 6.36, 4.09], [8.88, 8.78, 6.49], [3.69, 8.68, 7.57], [3.32, 8.32, 10.38], [7.14, 3.86, 7.58], [10.53, 4.98, 1.6], [8.03, 0.84, 5.83], [8.56, 5.12, 9.67], [0.09, 6.94, 3.67], [6.53, 1.15, 2.99], [3.71, 1.18, 2.42], [7.28, 6.66, 7.79], [9.53, 7.85, 9.13]], "Sn": [[6.92, 5.26, 3.03], [10.64, 8.31, 7.46], [8.11, 0.22, 3.96], [2.22, 2.02, 1.23], [4.02, 1.71, 8.88], [7.41, 2.79, 9.32], [4.85, 8.96, 9.18], [2.64, 6.58, 9.52], [4.33, 7.03, 6.5], [1.82, 7.86, 4.08], [2.53, 9.99, 6.55], [4.84, 1.87, 3.99], [9.28, 2.29, 6.62]]}}, "density": {"method": "The volume that VASP's r²SCAN+rVV10 gave after the learned potential's quench.", "known_error": "It was 4% from the measured density (root mean square) in 45 oxide glasses and dense films.", "g_per_cm3": 6.6}, "thermal_conductivity": {"method": "Calculated by the harmonic theory of Allen and Feldman, in r²SCAN+rVV10 without spin, by our plane-wave PAW DFT code. That relaxed the cell's atoms again at its volume, to 0.003 eV/Å, and found its force constants by perturbation theory, at 500 eV and Γ. They were interpolated to 4×4×4 wavevectors, with the long-ranged forces of the Born charges. A mode's diffusivity sums its couplings to the others by the heat flux, and we gave that sum's delta function a Gaussian's standard deviation of 1.1 meV, which is four spacings of the lower half of the modes. The modes have Bose–Einstein statistics, and the structure is frozen at every temperature. Anharmonicity, the long free paths of sound waves, any electrons' heat and a film's interfaces are left out.", "known_error": "It usually reads low, and it failed its check on films. For about 55 bulk oxide glasses at room temperature, it gave a median 0.8 of the measured value, and 0.65 to 1.1 for eight in ten. About a quarter of those were measured as diffusivities, which we multiplied by our own heat capacities. For 19 oxide and nitride films the median was 0.8 too, but that range was 0.5 to 1.6, and it predicted the changes between one laboratory's films no better than assuming none. In–Zn and In–Ga–Zn oxides read 0.45 to 0.75, and no oxide of Hf or Zr could be checked. Other temperatures are nearly unchecked, and the cold values can be much lower still, as Si₃N₄'s was at 100 K.", "at_300_k_w_per_m_k": 0.788, "along_x_y_and_z_at_300_k_w_per_m_k": [0.815, 0.793, 0.755], "by_temperature_w_per_m_k": {"100 K": 0.44, "150 K": 0.578, "200 K": 0.674, "250 K": 0.741, "300 K": 0.788, "400 K": 0.845, "500 K": 0.876, "600 K": 0.895}}, "dielectric_response": {"method": "Perturbation theory in r²SCAN+rVV10 by our DFT code, on a shifted 2×2×2 mesh, with the ions' part from the harmonic modes at Γ. One soft mode can dominate that part in a cell.", "known_error": "These weren't themselves checked against measurements. In 356 oxide cells both constants were a median 2% above those of a method in VASP, whose static constant erred by about 25% against measured oxides. That one was 1.6 to 1.8 times too high for five of nine films with much La or Zr, and only 0.4 to 0.6 of the four highest measured constants, those of Nb₂O₅, SrTa₂O₆, LaLuO₃ and a bismuth borate.", "electronic_dielectric_constant": 4.31, "static_dielectric_constant": 17.5, "mean_born_charges_e": {"Ge": 3.55, "In": 3.36, "O": -2.09, "Sn": 4.09}}, "run_times": ["r²SCAN+rVV10 relaxation, perturbation theory with a field and Allen–Feldman sums in our DFT code (99 atoms): 651 s on 16 vCPUs (AMD EPYC)."]}